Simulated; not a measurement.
{"formula": "SrCd2As2", "space_group": "P-3m1", "property": "surface energy and band edges", "of": {"face": "(0 0 0 1)", "termination": "Cd, with As at 0.87 Å beneath it as cut"}, "method": {"name": "r²SCAN+rVV10 on a slab, with HSE06 for the band edges that are marked so", "program": "dft", "known_error": "In our tests on ten faces, ionisation energies were on average 0.4 eV off in HSE06 and 0.8 in r²SCAN, and up to 1.1 and 1.7 too low (MgO), and seven faces' affinities 0.3 and 0.4 eV off on average, and up to 0.9 and 1.2; the surface energy is untested."}, "notes": ["The cut breaks 11.6 Cd–As (2.82 Å) bonds per nm², besides 17.5 Cd–Cd (3.23 Å) contacts, for the two new faces together.", "The slab is bare and stoichiometric. A learned potential (PET-OMat) chose its cut and starting positions, from which r²SCAN+rVV10 relaxed it, with its middle held. A reconstruction may have been missed."], "caution": "The crystal's structure or ground state is in some doubt; see the notes after the results.", "structure": {"cell": {"a": 4.454, "c": 7.401}, "sites": [["Sr", "1a", 0, 0, 0], ["Cd", "2d", "1/3", "2/3", 0.3682], ["As", "2d", "1/3", "2/3", 0.7499]], "relaxed_in": "r²SCAN+rVV10", "starting_structure": "a calculated one from the Materials Project", "slab": {"atoms": 15, "thickness_A": 22.2, "surface_cell": {"a": 4.45, "b": 4.45, "gamma": 120.0}}}, "values": {"surface_energy_J_per_m2": 0.66, "ionisation_energy_eV": 4.25, "electron_affinity_eV": 3.55, "ionisation_energy_hse06_eV": 4.27, "electron_affinity_hse06_eV": 3.34, "gap_at_face_eV": 0.69, "tensile_surface_stress_averaged_over_directions_N_per_m": 0.4, "outer_atoms_move_out_from_slab_middle_A": {"Cd": -0.21}}, "ground_state": {"method": "r²SCAN+rVV10", "program": "dft", "energy_above_hull_meV_per_atom": 0, "magnetic_order": "none"}, "notes_on_the_results": {"notes": ["The remaining notes are on the crystal's structure and ground state.", "At its size, the gap in r²SCAN+rVV10 is typically 20 to 40% too narrow, by our tests, and can be under half the real one."]}, "run_times": {"this_property": ["The learned potential PET-OMat, first guess at the structure, which DFT may not use (5 atoms): 14 s on 4 vCPUs (AMD EPYC).", "The learned potential PET-OMat, screening and relaxations of candidate slabs, 3 runs (at most 128 atoms): from 28 s (1 face) to 2.9 min (12 faces) on 16 vCPUs, summing to 4.4 min.", "r²SCAN+rVV10 relaxation in a fixed cell (25 atoms, 15 k-points, cell with vacuum, 4 steps): 46 s on 4 vCPUs (Intel Xeon 6975P-C).", "r²SCAN+rVV10 single point, 4 runs: from 6 s (5 atoms, 280 k-points) to 62 s (25 atoms, 28 k-points, cell with vacuum) on 4 vCPUs, summing to 92 s.", "r²SCAN+rVV10 relaxation in a fixed cell, 6 runs (cell with vacuum): from 15 s (15 atoms, 25 k-points, 2 steps) to 82 s (80 atoms, 9 k-points, 4 steps) on 16 vCPUs, summing to 4.2 min.", "r²SCAN+rVV10 relaxation in a fixed cell (10 atoms, 25 k-points, cell with vacuum, 4 steps): 16 s on 4 vCPUs (AMD EPYC).", "r²SCAN+rVV10 single point, 8 runs: from 10 s (10 atoms, 156 k-points) to 80 s (80 atoms, 12 k-points, cell with vacuum) on 16 vCPUs, summing to 4.4 min.", "r²SCAN+rVV10 single point, 4 runs (cell with vacuum): from 9 s (10 atoms, 16 k-points) to 33 s (25 atoms, 8 k-points) on 4 vCPUs (AMD EPYC), summing to 71 s.", "r²SCAN+rVV10 single point with band energies, 4 runs (cell with vacuum): from 8 s (15 atoms, 49 k-points, bands at 16 k-points) to 2.7 min (80 atoms, 12 k-points, bands at 14 k-points) on 16 vCPUs (AMD EPYC), summing to 5.4 min.", "r²SCAN+rVV10 single point with band energies, 2 runs (5 atoms, bands at 1 k-point): 5 s (144 k-points) and 6 s (196 k-points) on 4 vCPUs (AMD EPYC).", "HSE06 single point (5 atoms, 144 k-points): 13 s on 16 vCPUs (Intel Xeon).", "HSE06 single point, 4 runs (cell with vacuum): from 11 s (10 atoms, 16 k-points) to 3.9 min (60 atoms, 4 k-points) on 16 vCPUs (AMD EPYC), summing to 7.7 min.", "Together these used 7.3 vCPU-hours.", "These runs were for 4 cuts of its faces together."]}}